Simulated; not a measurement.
{"formula": "AuIn2", "space_group": "Fm-3m", "property": "electron–phonon coupling and superconductivity", "method": {"name": "Harmonic phonons and their coupling to the electrons by linear response in PBEsol, with spin–orbit coupling, and then the isotropic Eliashberg equations, with an assumed μ* of 0.13, the conventional value (arXiv:cond-mat/9604124), which we take at the phonons' root mean square energy", "program": "dft", "known_error": "In our tests on 11 heavy superconductors it gave 0.4 to 3.4 times the measured transition temperatures, and typically 0.8 times."}, "notes": ["The mesh of phonons stands for a supercell 14 Å wide. The electrons' smearing of 0.4 eV, with which the phonons were calculated, can hide a weak charge-density wave. For the sums over the Fermi surface, the phonons and their coupling were interpolated onto a much denser mesh.", "A transition temperature of zero means that none was found down to 0.1 K.", "Our own script gets the gap at 0 K, which is Δ and not 2Δ, from the isotropic transition by Mitrović's fit, the coherence length from that gap, and the penetration depth from λ and the plasma energy, as means over directions for a crystal without defects.", "It's in PBEsol since we don't run r²SCAN's linear response with spin–orbit coupling."], "caution": "Some of these results are doubtful; see the notes after them.", "values": {"electron_phonon_coupling_lambda": 0.39, "lambda_by_the_element_that_moves": {"Au": 0.15, "In": 0.24}, "three_lowest_branches_share_of_lambda_percent": 54, "most_strongly_coupled_share_of_the_zone_that_gives_half_of_lambda_percent": 36, "superconducting_temperature_K": 0.12, "superconducting_temperature_at_other_mu_star_K": {"0.10": 0.29, "0.16": 0}, "superconducting_temperature_anisotropic_K": 0.12, "superconducting_temperature_by_mcmillans_formula_K": 0.14, "superconducting_temperature_by_allen_and_dynes_formula_K": 0.14, "superconducting_gap_meV": 0.018, "london_penetration_depth_nm": 33, "coherence_length_nm": 9600, "sommerfeld_coefficient_with_phonon_enhancement_mJ_per_K2_per_mol_of_formula_units": 3.5, "states_of_both_spins_at_fermi_level_per_eV_per_atom": 0.35, "plasma_energy_eV": 7.1, "root_mean_square_fermi_speed_1e6_m_per_s": 1.12, "coupling_weighted_logarithmic_mean_phonon_energy_meV": 8.2, "coupling_weighted_root_mean_square_phonon_energy_meV": 11, "lambda_times_mean_square_phonon_energy_meV2": 45, "phonon_energy_below_which_half_of_lambda_lies_meV": 9.3, "highest_phonon_energy_meV": 18}, "measured": ["The measured resistivity is 8 μΩ cm, at 295 K (quoted by Longo, thesis, 1968).", "The measured superconducting critical temperature is 0.207 K (quoted by Kulić, arXiv:cond-mat/0508276, 2005).", "A measured resistivity includes scattering by defects, and in a magnet by spins.", "Measured: Sommerfeld coefficient 1.05 mJ/(K²·mol of atoms).", "Measured: superconducting temperature 0.2 K (approximate value).", "Measured: superconducting temperature 0.208 K (nominal value, inductive).", "Measured: superconducting temperature 0.21 K."], "structure": {"cell": {"a": 6.571}, "sites": [["Au", "4a", 0, 0, 0], ["In", "8c", 0.25, 0.25, 0.25]], "relaxed_in": "r²SCAN", "starting_structure": "a measured one from the Crystallography Open Database"}, "ground_state": {"method": "r²SCAN", "program": "dft", "energy_above_hull_meV_per_atom": 0, "magnetic_order": "none"}, "notes_on_the_results": {"notes": ["The values aren't for the structure given, but for the one to which it relaxes again in PBEsol without spin–orbit coupling, where its volume is 1.4% smaller.", "The anisotropic transition temperature is from equations that let the gap vary over the Fermi surface, and follow the density of states away from the Fermi level. At a quarter of that temperature, the middle 90% of the states at the Fermi level have gaps of 0.015 to 0.022 meV, a spread of 39% of their mean. With a transition under 1 K, that spread is unsure, and isn't among the values.", "With an eighth of the points on the mesh for the Fermi surface, λ comes out within 1%, and the transition within 0.1 K. The full mesh's density of states is within 3% of the converged one. The phonons' own mesh wasn't refined. The phonons were calculated directly at none of the wavevectors that would double the primitive cell, so an instability there could be missed."]}, "run_times": {"this_property": ["PBEsol single point (3 atoms, 5×5×5 k-mesh): 3 s on 4 vCPUs (Intel Xeon).", "PBEsol relaxation, 2 runs (3 atoms, 4 steps): 5 s (8×8×8 k-mesh) and 8 s (15×15×15 k-mesh) on 4 vCPUs (Intel Xeon).", "PBEsol+SOC DFPT electron–phonon coupling with its ground state, Boltzmann resistivity and Eliashberg equations (3 atoms, 9×9×9 k-mesh, 3×3×3 q-mesh, 26×26×26 fine k- and q-mesh): 22 min on 60 vCPUs (Intel Xeon).", "Together these used 22 vCPU-hours."]}}